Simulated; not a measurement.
{"formula": "C15H12CdN4O4", "space_group": "P-1", "property": "band gap under pressure", "method": {"name": "r²SCAN+rVV10, from cells of slightly less and more volume with the shape and atoms relaxed, at 0 K", "program": "dft", "known_error": "In our tests of r²SCAN on nine mostly stiff crystals without moments, the gap's dE/d ln V was on average 1.0 eV from the measured one and its dE/dP 7 meV per GPa, though a soft crystal's error per GPa can be many times that."}, "notes": ["The remaining notes are on the crystal's structure and ground state.", "The gap in r²SCAN+rVV10 is typically 20 to 30% too narrow, by our tests."], "caution": "The crystal's structure or ground state is in some doubt; see the notes after the results.", "structure": {"cell": {"a": 7.756, "b": 9.366, "c": 10.829, "alpha": 101.54, "beta": 104.4, "gamma": 104.11}, "sites": [["Cd", "2i", 0.2189, 0.3363, 0.3532], ["C", "2i", 0.0704, 0.4279, 0.8331], ["C", "2i", 0.1354, 0.1947, 0.7135], ["C", "2i", 0.1306, 0.8439, 0.8114], ["C", "2i", 0.1426, 0.347, 0.0404], ["C", "2i", 0.1619, 0.3925, 0.6297], ["C", "2i", 0.1783, 0.1613, 0.5984], ["C", "2i", 0.3218, 0.9257, 0.9087], ["C", "2i", 0.3365, 0.5657, 0.0462], ["C", "2i", 0.348, 0.0454, 0.0186], ["C", "2i", 0.3843, 0.5357, 0.1664], ["C", "2i", 0.3639, 0.891, 0.3917], ["C", "2i", 0.3815, 0.6827, 0.5045], ["C", "2i", 0.4219, 0.0417, 0.3878], ["C", "2i", 0.4407, 0.8474, 0.5035], ["C", "2i", 0.4747, 0.8801, 0.8907], ["O", "2i", -0.0014, 0.8999, 0.8149], ["O", "2i", 0.1074, 0.7174, 0.7305], ["O", "2i", 0.2409, 0.5918, 0.4112], ["O", "2i", 0.4751, 0.6433, 0.5976], ["N", "2i", 0.1271, 0.3426, 0.7322], ["N", "2i", 0.1819, 0.4443, 0.9668], ["N", "2i", 0.1945, 0.2857, 0.547], ["N", "2i", 0.2625, 0.399, 0.1614], ["H", "2i", 0.0268, 0.2419, 0.0024], ["H", "2i", 0.0754, 0.6281, 0.1777], ["H", "2i", 0.0833, 0.5407, 0.8172], ["H", "2i", 0.1072, 0.1265, 0.7799], ["H", "2i", 0.1625, 0.5051, 0.6206], ["H", "2i", 0.1977, 0.057, 0.5496], ["H", "2i", 0.228, 0.0776, 0.0335], ["H", "2i", 0.259, 0.8046, 0.3073], ["H", "2i", 0.3602, 0.0736, 0.3004], ["H", "2i", 0.3957, 0.6592, 0.0099], ["H", "2i", 0.4534, 0.787, 0.8051], ["H", "2i", 0.4952, 0.6039, 0.2563]], "relaxed_in": "r²SCAN+rVV10", "starting_structure": "a measured one from the Crystallography Open Database"}, "values": {"gap_slope_with_pressure_meV_per_GPa": -140, "gap_slope_with_log_volume_eV": 2.51, "least_direct_gap_slope_with_log_volume_eV": 2.58, "hydrostatic_bulk_modulus_GPa": 17.9}, "ground_state": {"method": "r²SCAN+rVV10", "program": "dft", "energy_above_hull_meV_per_atom": 195, "band_gap_eV": 3.4, "magnetic_order": "none"}, "notes_on_the_results": {"notes": ["With 2% less and more volume (steps of 0.02 in ln V), and the shape and atoms relaxed, the pressure changes by +0.39 and −0.33 GPa, which is a bulk modulus of 17.9 GPa. Each 1% of volume changes a by 0.54%, b by 0.43% and c by 0.19%, and the angles too.", "The r²SCAN+rVV10 gap changes by −50 meV when squeezed and by +51 meV when stretched, so dE/d ln V is 2.51 eV and dE/dP is −139.7 meV per GPa.", "The least direct gap changes by −52 meV when squeezed and by +52 meV when stretched, so its dE/d ln V is 2.58 eV and its dE/dP is −143.9 meV per GPa.", "The remaining notes are on the crystal's structure and ground state.", "Its volume ends 6% smaller than in the measured structure from which it began."]}, "run_times": {"this_property": ["r²SCAN+rVV10 relaxation in a fixed cell, 11 runs (72 atoms, 60 k-points): from 36 s (4 steps) to 7.7 min (9 steps) on 16 vCPUs, summing to 34 min.", "r²SCAN+rVV10 single point with band energies, 3 runs (72 atoms, 18 k-points, bands at 67 k-points): 22 to 56 s each on 16 vCPUs, summing to 2.1 min.", "Together these used 9.6 vCPU-hours."]}}